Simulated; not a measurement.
{"material": "Pca2₁ HfO₂(100) on Im-3m W(100)", "what": "A dielectric film's permittivity, and the inverse capacitance of its ideal interface, calculated in r²SCAN+rVV10", "check_against_measurements": "The interface capacitance from this method failed its check against measurements, so it is only an ideal, abrupt interface's and shouldn't be taken for a real device's. On six measured capacitors it did worse than guessing, being about 60 m²/F too low for two of amorphous Al₂O₃, for which sapphire stood in, and from 7 too low to 9 too high for the others. The permittivities were far better than guessing, but also missed the bars that were set beforehand: the static one through a few crystals with soft modes, and the electronic one narrowly.", "cell": {"method": "Both lattices are from r²SCAN+rVV10 in VASP, and the electrode is strained to fit the film. This is the pair's smallest fit, whose faces needn't be those that would grow. The learned potential PET-MAD, with D3's dispersion, relaxed 32 placings and chose the endings and how the two lie. r²SCAN+rVV10 in our DFT code then relaxed the stack to 0.01 eV/Å, within any symmetry that it nearly had, and with the electrode's last 3 Å held where that potential left it. The DFT runs have no spin. It wasn't searched for unstable modes, and nothing tests whether the two would react.", "film": {"bulk_lattice_lengths_A": [5.223, 5.015, 5.037], "atoms": 108, "thickness_between_outer_atoms_A": 23.2, "plane_at_the_interface_before_relaxing": "2 O"}, "electrode": {"bulk_lattice_lengths_A": [3.159, 3.159, 3.159], "atoms": 35, "thickness_between_outer_atoms_A": 9.3, "plane_at_the_interface_before_relaxing": "5 W", "strain_in_the_plane": "+0.9% and +0.4%"}, "shortest_distance_across": "2.02 Å, from the electrode's W to the film's O"}, "definitions": "The permittivity is along the film's normal. For a film of thickness t, 1/C per area is t/(ε ε₀) plus this one interface's inverse capacitance, and a capacitor's other interface adds its own. t counts from where the film would begin if all its atoms had the density of its middle, and each Å by which that plane is moved into the film adds 11.29/ε m²/F. A negative value only means that the film acts thinner than t. The added oxide thickness is the same quantity in Å of SiO₂. The electrode's imperfect screening is included. A small part of that, the Fermi level's rise within its bands, was worked out from its levels outside the program. Here t counts from 1.30 Å above the electrode's highest atom. Our DFT code's own output counts t from the input's dielectric_boundary, midway between the two sides, and lacks that small part, so it prints another value.", "with_relaxed_ions": {"method": "r²SCAN+rVV10, on 4×4 k-points with 0.15 eV of Gaussian smearing. A charged sheet over the film draws in 3×10¹² electrons per cm², and the values come from a straight line through the potential's change in the film. The ions relax in its field, at 0 K, with the film free along its normal and in shear but clamped in its plane. Constant forces cancel those that the first relaxation left.", "program": "Our DFT code (PAW, 500 eV)", "known_error": "The permittivity was a median of 4% from measurements at room temperature, on 39 crystals, but four of the five measured above 30 came out 18 to 110% too high. The inverse capacitance failed its check, and in trials on about 40 stacks a thicker film, a tighter relaxation or an electrode's finer k-mesh moved it by up to 0.8 m²/F, but for one that then fell into another structure.", "errors_from_the_lines_bend_and_any_leak_alone": {"permittivity": 0.06, "inverse_capacitance_m2_per_F": 0.02}, "static_permittivity": 18.5, "inverse_interface_capacitance_m2_per_F": -0.1, "added_oxide_thickness_A": 0.0}, "with_frozen_ions": {"method": "r²SCAN+rVV10, on 4×4 k-points with 0.15 eV of Gaussian smearing. A charged sheet over the film draws in 3×10¹² electrons per cm², and the values come from a straight line through the potential's change in the film. The ions are frozen.", "program": "Our DFT code (PAW, 500 eV)", "known_error": "The permittivity was 5% too high on average, against 36 measured crystals. This inverse capacitance wasn't compared with measurements. A k-mesh twice as fine moved it by up to 0.3 m²/F on ten electrodes. VASP repeated it within 0.5 on five of the six stacks that had a value in both codes.", "errors_from_the_lines_bend_and_any_leak_alone": {"permittivity": 0.02, "inverse_capacitance_m2_per_F": 0.1}, "electronic_permittivity": 4.63, "inverse_interface_capacitance_m2_per_F": -1.3, "added_oxide_thickness_A": -0.4}, "bulk_crystal": {"method": "The dielectric response of the film's bulk crystal in r²SCAN+rVV10, along the film's normal, at 0 K and in a fixed cell", "program": "our DFT code", "known_error": "Against measurements, the electronic value was 5% too high on average (41 crystals). The static one was a median of 5% off (43), but up to 60% too high where a mode is soft, and over three times too high in rutile.", "pressure_at_this_lattice_GPa": 0.8, "static_permittivity": 18.5, "electronic_permittivity": 4.67}, "structure": {"about": "As relaxed above. The first 108 atoms are the film's.", "cell_in_the_plane_A": [[5.015, 5.037], [-5.015, 5.037]], "symbols": "O O Hf Hf O O O O Hf Hf O O O O Hf Hf O O O O Hf Hf O O O O Hf Hf O O O O Hf Hf O O O O Hf Hf O O O O Hf Hf O O O O Hf Hf O O O O Hf Hf O O O O Hf Hf O O O O Hf Hf O O O O Hf Hf O O O O Hf Hf O O O O Hf Hf O O O O Hf Hf O O O O Hf Hf O O O O Hf Hf O O W W W W W W W W W W W W W W W W W W W W W W W W W W W W W W W W W W W", "positions_A": "0.01 8.90 40.00; -2.56 6.20 39.81; 1.19 2.58 39.06; -1.23 5.03 38.89; 2.71 3.48 38.19; 0.08 1.32 37.96; 0.10 3.82 37.41; -2.27 5.91 37.08; -1.21 7.59 36.48; -3.84 5.05 36.17; 2.17 3.32 35.57; -0.18 6.33 35.18; -0.20 8.84 34.84; -2.85 5.81 34.40; 1.15 2.55 33.85; -1.20 5.06 33.52; 2.82 3.28 32.97; 0.16 1.29 32.49; 0.17 3.80 32.25; -2.19 5.78 31.76; -1.19 7.59 31.22; -3.87 5.06 30.89; 2.13 3.25 30.35; -0.22 6.32 29.85; -0.22 8.84 29.64; -2.88 5.77 29.13; 1.15 2.55 28.60; -1.19 5.07 28.27; 2.84 3.25 27.74; 0.17 1.29 27.22; 0.17 3.81 27.02; -2.18 5.77 26.51; -1.19 7.58 25.98; -3.87 5.07 25.65; 2.13 3.24 25.12; -0.21 6.32 24.64; -0.21 8.84 24.38; -2.89 5.79 23.90; 1.14 2.54 23.35; -1.23 5.05 23.03; 2.81 3.31 22.50; 0.18 1.29 21.95; 0.15 3.79 21.76; -2.22 5.77 21.28; -1.21 7.56 20.77; -3.86 5.04 20.29; 2.17 3.27 19.88; -0.05 6.38 19.66; -0.21 8.86 18.98; -2.78 5.86 18.66; 1.27 2.59 18.12; -1.64 4.47 17.73; 2.77 3.57 17.16; 0.48 1.22 16.77; 0.01 3.86 40.00; 2.46 6.20 39.81; 1.19 7.62 39.06; 3.78 5.03 38.89; -2.31 3.48 38.19; 0.08 6.36 37.96; 0.10 8.86 37.41; 2.74 5.91 37.08; -1.21 2.56 36.48; 1.17 5.05 36.17; -2.84 3.32 35.57; -0.18 1.30 35.18; -0.20 3.81 34.84; 2.16 5.81 34.40; 1.15 7.59 33.85; 3.82 5.06 33.52; -2.19 3.27 32.97; 0.16 6.32 32.50; 0.17 8.84 32.25; 2.83 5.78 31.76; -1.19 2.55 31.22; 1.15 5.06 30.89; -2.88 3.25 30.35; -0.22 1.29 29.85; -0.22 3.80 29.64; 2.13 5.77 29.13; 1.14 7.58 28.60; 3.82 5.07 28.27; -2.18 3.25 27.73; 0.17 6.32 27.24; 0.18 8.84 27.02; 2.84 5.77 26.51; -1.19 2.55 25.98; 1.15 5.06 25.64; -2.86 3.27 25.09; -0.22 1.29 24.59; -0.22 3.80 24.39; 2.16 5.78 23.90; 1.14 7.57 23.36; 3.84 5.09 23.01; -2.23 3.26 22.40; 0.13 6.29 22.11; 0.19 8.83 21.70; 2.83 5.84 21.27; -1.18 2.56 20.69; 1.18 5.03 20.47; -2.70 3.36 19.50; -0.17 1.32 19.34; -0.15 3.85 19.05; 2.15 5.74 18.67; 0.89 7.21 18.06; 3.85 5.23 17.71; -3.38 3.63 16.81; -0.52 6.07 17.14; 0.06 2.91 6.00; -2.94 6.94 7.38; 0.06 2.91 9.00; -2.95 6.94 10.55; 0.07 2.91 12.14; -2.92 6.93 13.72; 3.03 3.89 15.17; 2.07 6.94 6.00; 4.08 5.93 7.38; 2.07 6.94 9.00; 4.07 5.93 10.55; 2.06 6.94 12.14; 4.03 5.88 13.68; -0.11 2.59 15.32; -3.95 4.93 6.00; -1.94 3.92 7.38; -3.95 4.93 9.00; -1.94 3.92 10.55; -3.95 4.93 12.11; -1.91 3.98 13.67; -0.88 5.92 15.17; 3.07 3.92 6.00; 0.06 7.95 7.38; 3.07 3.92 9.00; 0.07 7.95 10.55; 3.07 3.91 12.10; 0.04 7.95 13.72; -3.96 4.93 15.25; -0.94 5.93 6.00; 1.07 4.93 7.38; -0.94 5.93 9.00; 1.07 4.93 10.56; -0.93 5.95 12.09; 1.07 4.92 13.74; 2.23 7.29 15.28"}, "run_times": ["structure search with the learned potential PET-MAD and D3 (143 atoms): 285 s on 16 vCPUs (AMD EPYC).", "r²SCAN+rVV10 relaxation of the stack in our DFT code (143 atoms): 800 s on 32 vCPUs (AMD EPYC).", "r²SCAN+rVV10 gating of the stack with frozen ions in our DFT code (143 atoms): 840 s on 32 vCPUs (AMD EPYC).", "r²SCAN+rVV10 gating of the stack with relaxed ions in our DFT code (143 atoms): 4,344 s on 60 vCPUs (Intel Xeon).", "r²SCAN+rVV10 dielectric response of the bulk crystal in our DFT code (12 atoms): 57 s on 16 vCPUs (AMD EPYC)."]}